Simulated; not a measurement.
{"material": "amorphous SiO₂/largely crystalline HfO₂ with an oxide layer of 75% Zr and 25% Ga", "family": "dipole layers between amorphous silica and largely crystalline hafnia", "design": {"dopant": "Ga", "codopant": "Zr", "share": 75}, "added_cations_1e14_per_cm2": {"Ga": 1.81, "Zr": 5.44}, "method": "Learned potentials made this structure. NEP89 quenched the two films, and PET-MAD relaxed them, and then, with every mass set to 25 u, melted the middle of the stack at 5000 K, held it at 3200 K for 4.5 ps, cooled it to 1400 K in 9 ps and then to 100 K, and relaxed it. r²SCAN at 500 eV (PAW, Γ point, dipole correction) then relaxed it for up to 12 steps, towards 0.12 eV/Å. Atoms tagged 0 stayed where the potentials put them, and those tagged 2 moved as one body. The undoped stacks' and crystalline oxides' values were calculated beforehand in the DFT code, with the same PAW files. A threshold shift is the vacuum step of a blank, which is the same stack with a layer of HfO₂, less this stack's.", "check_against_measurements": "This method missed its check: for six elements, differences between mean shifts were 0.32 V off, where 0.25 was allowed and predicting no change gives 0.44. That supports a large change's direction, and not its size. The other quantities are unchecked. No measured shift was compared for Ga. No measured shift was compared for Zr.", "limits": "There is no silicon channel, gate metal or fixed charge, and the layer was put at the interface by hand. The potentials have no explicit long-range electrostatics. PET-MAD's energies favour large dipoles more than r²SCAN's do, so it probably exaggerates differences between layers. The slab's free faces can set its gap. The melt's height is fixed by an assumed volume for each oxide, which the added thickness mostly repeats.", "note": "This is one small glass. Its step scatters from glass to glass by 0.6 to 1.2 V, depending on the layer, so only the mean of many is a prediction. A state's shares are as the DFT code divides it among the atoms, and another division would give other shares.", "zero_of_the_shifts": "The blank only adds HfO₂ to HfO₂, which should shift nothing, yet its vacuum step lies 0.26 ± 0.05 V from that of the stack with no layer, for an unknown cause. So the zero of these shifts is unsure by about that much, and those from the blank were mostly more negative than the measured ones. This layer's mean shift is negative from the blank and positive from the stack with no layer, so the calculation doesn't show which way it moves a threshold.", "threshold_shift_of_all_cells_V": {"mean": -0.152, "standard_error": 0.068, "cells": 128, "mean_from_the_stack_with_no_layer": 0.113}, "r2SCAN": {"vacuum_step_hafnia_less_silica_eV": -1.971, "slab_gap_eV": 4.114, "highest_filled_state_shares": {"Si": 0.01, "O": 0.94, "Hf": 0.02, "Zr": 0.02, "Ga": 0.01}, "lowest_empty_state_shares": {"Si": 0.01, "O": 0.36, "Hf": 0.23, "Zr": 0.4, "Ga": 0.0}, "threshold_shift_V": 0.498, "largest_force_left_eV_per_angstrom": 0.117, "dopants": {"Ga": {"effective_coordination_number": 4.31, "oxygen_bond_angstrom": 1.892, "share_of_its_oxygens_on_Si": 0.0, "share_of_its_oxygens_on_Hf": 0.88}, "Zr": {"effective_coordination_number": 4.65, "oxygen_bond_angstrom": 2.04, "share_of_its_oxygens_on_Si": 0.4, "share_of_its_oxygens_on_Hf": 0.52}}, "Si_O_Si_bridges": 42, "oxygens_on_one_Si": 12, "O_O_bonds": 0}, "structure_from_the_learned_potentials": {"cell_angstrom": [10.5, 10.5, 29.0], "elements": "Si Si O O O O O Si O O Si O O O Si O O O Si O O Si Si O O O O Si O O O O Si O Si O Si O Si O O O O O Si O Si Si Si O O Si Si O O O O O O Si O O O O O Si O Si Si O Si O O O O Hf O Hf Hf Hf O O O O O O Hf Hf Hf O O O Hf Hf Hf O O O O O Hf O O O O Hf Hf O O Hf O Hf O O O Hf Hf O O O Hf Hf O O Hf O Hf Hf O Hf O Hf O O O O O O O O O O O O Zr O O O O O O O O O Zr O Zr Zr O Zr O O O O Zr Ga Ga", "tags": "00011101010000001100100100011011000111101101111110000000010110110001011022212212211211211212211211212222111122221212121212111122212211111111222211111111111111111111111", "positions_angstrom": [[7.484, 8.54, 6.136], [7.099, 0.85, 6.125], [1.597, 6.34, 5.794], [3.588, 8.159, 12.079], [4.854, 4.61, 11.766], [8.702, 10.454, 11.433], [4.735, 9.194, 8.803], [2.16, 7.806, 11.313], [6.748, 2.186, 5.258], [0.594, 0.38, 10.504], [2.865, 2.581, 6.261], [6.34, 3.605, 7.369], [8.898, 7.745, 6.183], [1.711, 3.65, 5.825], [1.023, 4.974, 6.436], [5.766, 0.5, 7.025], [4.962, 6.533, 17.729], [4.822, 1.905, 17.296], [5.43, 6.338, 5.9], [4.28, 2.982, 5.621], [6.318, 1.843, 12.054], [6.027, 9.98, 8.275], [9.657, 0.68, 7.955], [1.131, 3.958, 15.233], [5.428, 6.012, 7.515], [2.886, 7.628, 7.751], [1.308, 4.886, 8.038], [2.635, 4.555, 14.901], [7.957, 4.036, 12.461], [9.919, 5.189, 6.244], [6.407, 0.408, 9.605], [9.606, 5.828, 19.947], [6.574, 5.019, 8.152], [10.076, 2.051, 8.749], [5.82, 3.424, 5.828], [1.649, 2.96, 9.995], [5.506, 1.196, 10.732], [2.197, 5.827, 13.955], [0.782, 6.57, 13.597], [6.456, 7.503, 5.47], [4.872, 2.525, 10.068], [9.479, 5.611, 10.453], [7.07, 8.876, 7.684], [3.77, 3.619, 14.127], [4.869, 4.134, 10.235], [6.276, 4.781, 9.699], [8.887, 5.337, 11.986], [4.302, 9.61, 12.45], [9.795, 9.838, 10.428], [3.097, 2.569, 7.861], [2.08, 8.963, 5.665], [1.762, 10.338, 6.495], [2.645, 7.499, 6.146], [8.332, 1.097, 7.145], [2.472, 10.2, 7.939], [7.482, 9.965, 5.325], [10.321, 6.966, 8.195], [1.481, 6.553, 10.445], [4.007, 6.961, 5.457], [10.451, 6.799, 9.849], [2.372, 8.841, 10.077], [2.395, 1.121, 5.74], [9.272, 9.964, 8.907], [3.581, 4.654, 9.414], [0.201, 0.15, 6.825], [9.241, 6.435, 7.073], [7.943, 5.784, 7.765], [0.369, 1.992, 10.195], [3.154, 8.936, 8.673], [10.049, 8.243, 10.551], [2.361, 3.78, 8.79], [5.884, 4.93, 5.172], [5.662, 4.081, 21.811], [5.664, 7.581, 21.805], [8.189, 0.588, 22.005], [0.38, 7.527, 19.586], [8.186, 7.586, 22.002], [4.405, 0.581, 23.389], [5.619, 0.468, 19.685], [9.655, 4.084, 23.4], [2.935, 7.578, 21.996], [3.668, 0.77, 19.355], [4.346, 5.988, 20.022], [0.414, 0.594, 21.807], [9.622, 4.415, 17.752], [1.626, 5.764, 20.027], [4.406, 4.079, 23.394], [9.051, 7.64, 16.014], [2.768, 9.514, 18.446], [5.695, 2.333, 23.768], [9.648, 2.308, 19.379], [0.411, 4.081, 21.817], [9.655, 7.584, 23.389], [8.288, 5.803, 18.403], [0.225, 4.027, 19.667], [3.256, 2.327, 23.823], [1.548, 9.292, 20.17], [9.627, 9.427, 19.434], [0.447, 9.336, 23.752], [7.734, 8.51, 14.583], [1.823, 9.332, 22.284], [0.413, 7.58, 21.807], [2.939, 0.584, 21.998], [3.256, 9.329, 23.81], [4.33, 0.21, 11.246], [0.19, 0.682, 19.746], [5.612, 4.2, 19.748], [6.243, 3.543, 15.378], [8.505, 5.839, 23.822], [9.658, 0.585, 23.392], [5.666, 0.591, 21.809], [1.819, 2.331, 22.297], [2.041, 7.573, 18.253], [5.695, 9.332, 23.756], [3.911, 3.866, 18.843], [7.071, 5.834, 22.294], [5.751, 5.353, 16.267], [8.187, 4.085, 22.014], [0.061, 7.222, 14.893], [3.257, 5.834, 23.82], [5.703, 7.505, 19.608], [7.074, 9.336, 22.292], [1.598, 2.375, 20.187], [5.706, 5.854, 14.229], [6.854, 2.175, 16.873], [6.368, 2.354, 20.119], [4.404, 7.579, 23.384], [1.819, 5.828, 22.296], [8.508, 9.335, 23.82], [3.078, 5.732, 18.419], [0.446, 5.836, 23.768], [7.071, 2.335, 22.299], [3.551, 9.799, 16.644], [8.814, 2.203, 16.419], [6.831, 9.361, 20.221], [6.68, 4.235, 17.906], [6.952, 5.745, 20.088], [7.342, 7.716, 18.37], [5.834, 9.104, 12.642], [7.019, 0.507, 18.198], [8.507, 2.334, 23.828], [5.695, 5.833, 23.761], [0.447, 2.331, 23.771], [2.936, 4.08, 22.011], [5.663, 3.868, 13.374], [1.176, 7.816, 12.619], [7.868, 6.61, 12.188], [9.816, 7.193, 17.815], [8.764, 0.958, 14.028], [8.75, 9.568, 16.626], [6.285, 0.743, 15.477], [1.514, 3.874, 18.045], [10.187, 5.542, 12.954], [2.419, 1.893, 16.216], [8.419, 1.732, 12.32], [7.679, 6.148, 16.272], [6.617, 7.483, 13.327], [0.105, 3.042, 16.628], [9.983, 2.557, 11.407], [4.028, 0.798, 15.564], [1.344, 0.592, 18.139], [3.478, 5.082, 16.253], [3.787, 10.37, 13.778], [4.525, 9.025, 19.25], [2.897, 2.224, 18.176], [8.063, 9.463, 18.461], [7.877, 10.353, 15.141]]}, "structure_after_r2SCAN": {"cell_angstrom": [10.5, 10.5, 29.0], "elements": "Si Si O O O O O Si O O Si O O O Si O O O Si O O Si Si O O O O Si O O O O Si O Si O Si O Si O O O O O Si O Si Si Si O O Si Si O O O O O O Si O O O O O Si O Si Si O Si O O O O Hf O Hf Hf Hf O O O O O O Hf Hf Hf O O O Hf Hf Hf O O O O O Hf O O O O Hf Hf O O Hf O Hf O O O Hf Hf O O O Hf Hf O O Hf O Hf Hf O Hf O Hf O O O O O O O O O O O O Zr O O O O O O O O O Zr O Zr Zr O Zr O O O O Zr Ga Ga", "tags": "00011101010000001100100100011011000111101101111110000000010110110001011022212212211211211212211211212222111122221212121212111122212211111111222211111111111111111111111", "positions_angstrom": [[7.484, 8.54, 6.136], [7.099, 0.85, 6.125], [1.597, 6.34, 5.794], [3.772, 7.986, 11.949], [5.022, 4.499, 11.824], [8.808, 10.349, 11.417], [4.735, 9.194, 8.803], [2.302, 7.684, 11.257], [6.748, 2.186, 5.258], [0.667, 0.332, 10.421], [2.865, 2.581, 6.261], [6.34, 3.605, 7.369], [8.898, 7.745, 6.183], [1.711, 3.65, 5.825], [1.023, 4.974, 6.436], [5.766, 0.5, 7.025], [5.451, 6.137, 17.752], [5.249, 1.544, 17.287], [5.43, 6.338, 5.9], [4.28, 2.982, 5.621], [6.493, 1.748, 12.086], [6.027, 9.98, 8.275], [9.657, 0.68, 7.955], [1.51, 3.631, 15.241], [5.428, 6.012, 7.515], [2.886, 7.628, 7.751], [1.308, 4.886, 8.038], [2.987, 4.301, 14.922], [8.152, 3.904, 12.489], [9.919, 5.189, 6.244], [6.49, 0.373, 9.594], [10.095, 5.416, 19.964], [6.574, 5.019, 8.152], [10.076, 2.051, 8.749], [5.82, 3.424, 5.828], [1.67, 2.944, 9.986], [5.637, 1.122, 10.774], [2.503, 5.569, 13.988], [1.084, 6.276, 13.585], [6.456, 7.503, 5.47], [4.946, 2.442, 10.152], [9.645, 5.498, 10.454], [7.07, 8.876, 7.684], [4.102, 3.374, 14.141], [4.933, 4.06, 10.281], [6.302, 4.744, 9.696], [9.162, 5.146, 12.011], [4.566, 9.356, 12.408], [9.892, 9.764, 10.38], [3.097, 2.569, 7.861], [2.08, 8.963, 5.665], [1.762, 10.338, 6.495], [2.645, 7.499, 6.146], [8.332, 1.097, 7.145], [2.472, 10.2, 7.939], [7.482, 9.965, 5.325], [10.321, 6.966, 8.195], [1.606, 6.49, 10.336], [4.007, 6.961, 5.457], [10.548, 6.731, 9.825], [2.417, 8.825, 10.101], [2.395, 1.121, 5.74], [9.31, 9.931, 8.887], [3.628, 4.582, 9.477], [0.201, 0.15, 6.825], [9.241, 6.435, 7.073], [7.943, 5.784, 7.765], [0.42, 1.944, 10.166], [3.154, 8.936, 8.673], [10.176, 8.179, 10.543], [2.383, 3.78, 8.799], [5.884, 4.93, 5.172], [6.168, 3.648, 21.818], [6.17, 7.149, 21.811], [8.695, 0.155, 22.012], [0.86, 7.101, 19.58], [8.692, 7.153, 22.009], [4.911, 0.149, 23.395], [6.098, 0.054, 19.697], [10.161, 3.651, 23.407], [3.441, 7.146, 22.002], [4.158, 0.349, 19.358], [4.846, 5.581, 20.034], [0.921, 0.162, 21.814], [10.063, 3.92, 17.827], [2.116, 5.328, 20.028], [4.913, 3.647, 23.4], [9.403, 7.292, 16.079], [3.265, 9.098, 18.456], [6.201, 1.901, 23.775], [10.115, 1.862, 19.52], [0.917, 3.649, 21.824], [10.161, 7.152, 23.396], [8.792, 5.359, 18.409], [0.692, 3.586, 19.688], [3.762, 1.895, 23.83], [2.044, 8.871, 20.184], [10.11, 8.995, 19.448], [0.953, 8.904, 23.758], [8.002, 8.213, 14.717], [2.33, 8.9, 22.291], [0.919, 7.148, 21.813], [3.445, 0.152, 22.004], [3.762, 8.897, 23.816], [4.538, 0.074, 11.324], [0.683, 0.238, 19.77], [6.079, 3.787, 19.749], [6.621, 3.192, 15.328], [9.012, 5.407, 23.828], [10.165, 0.153, 23.398], [6.172, 0.159, 21.816], [2.326, 1.899, 22.304], [2.517, 7.165, 18.269], [6.201, 8.9, 23.762], [4.37, 3.471, 18.847], [7.577, 5.401, 22.3], [6.212, 4.987, 16.266], [8.693, 3.652, 22.021], [0.346, 6.899, 14.883], [3.763, 5.402, 23.826], [6.21, 7.089, 19.597], [7.58, 8.904, 22.299], [2.106, 1.947, 20.187], [6.074, 5.596, 14.286], [7.276, 1.83, 16.855], [6.835, 1.938, 20.123], [4.91, 7.146, 23.39], [2.325, 5.396, 22.303], [9.014, 8.902, 23.827], [3.559, 5.338, 18.434], [0.952, 5.404, 23.774], [7.577, 1.903, 22.306], [4.038, 9.42, 16.66], [9.256, 1.789, 16.452], [7.345, 8.948, 20.213], [7.123, 3.811, 17.896], [7.45, 5.318, 20.08], [7.846, 7.323, 18.334], [6.09, 8.8, 12.532], [7.459, 0.121, 18.185], [9.014, 1.902, 23.834], [6.201, 5.4, 23.767], [0.953, 1.899, 23.777], [3.442, 3.648, 22.018], [5.951, 3.66, 13.331], [1.408, 7.548, 12.616], [8.25, 6.47, 12.336], [10.301, 6.754, 17.805], [9.13, 0.661, 14.021], [9.238, 9.236, 16.664], [6.706, 0.399, 15.473], [1.944, 3.422, 18.045], [10.53, 5.223, 12.907], [2.816, 1.522, 16.247], [8.613, 1.549, 12.405], [8.124, 5.725, 16.293], [6.898, 7.269, 13.391], [0.6, 2.594, 16.612], [10.084, 2.448, 11.436], [4.45, 0.436, 15.582], [1.832, 0.153, 18.16], [3.828, 4.79, 16.28], [4.129, 10.016, 13.814], [5.02, 8.605, 19.27], [3.351, 1.814, 18.209], [8.528, 9.093, 18.492], [8.339, 10.049, 15.202]]}, "run_times": ["melt and quench of 2 cells with the learned potential PET-MAD, 64 runs (167 atoms): 3,161 to 8,061 s each on 4 vCPUs (AMD EPYC).", "r²SCAN relaxation, 128 runs (167 atoms): 102 to 1,540 s each on 16 vCPUs (AMD EPYC, Intel Xeon).", "HSE06 single point, 4 runs (167 atoms): 429 to 644 s each on 16 vCPUs (AMD EPYC)."]}